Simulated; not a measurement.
{"formula": "NbV6W", "space_group": "Amm2", "property": "magnetic moments under pressure", "method": {"name": "r²SCAN, from cells of slightly less and more volume with the shape and atoms relaxed, at 0 K", "program": "dft", "known_error": "In our tests of r²SCAN on three strongly magnetic metals, the net moment's fall with pressure was within 12% of the measured one in two of them, but three times too small in YFe₂, and in 29 crystals whose d ln m/d ln V was 1 or more, another meta-GGA found no magnetic order in half, and typically differed by a factor of two in the rest."}, "notes": ["The values leave out spin–orbit coupling.", "The remaining notes are on the crystal's structure and ground state.", "r²SCAN can give a metal moments that are too large, or that the real one lacks, and can choose the wrong order."], "values": {"log_moment_slope_with_log_volume": 7.74, "hydrostatic_bulk_modulus_GPa": 176}, "structure": {"cell": {"a": 4.329, "b": 6.129, "c": 8.616}, "sites": [["Nb", "2a", 0, 0, 0], ["V", "2a", 0, 0, 0.4912], ["V", "2b", 0.5, 0, 0.2523], ["V", "4d", 0, 0.2513, 0.2475], ["V", "4e", 0.5, 0.2462, 0.4947], ["W", "2b", 0.5, 0, 0.7424]], "relaxed_in": "r²SCAN", "starting_structure": "a calculated one from the Alexandria database"}, "ground_state": {"method": "r²SCAN", "program": "dft", "energy_above_hull_meV_per_atom": 66, "magnetic_order": "antiferromagnetic"}, "notes_on_the_results": {"notes": ["With 2% less and more volume (steps of 0.02 in ln V), and the shape and atoms relaxed, in the same magnetic order, the pressure changes by +3.67 and −3.36 GPa, which is a bulk modulus of 176 GPa. Each 1% of volume changes a by 0.32%, b by 0.37% and c by 0.31%.", "The integral of the spin density's size, which is 0.43 μB per atom, changes by −16.34% when squeezed and by +14.63% when stretched, so d ln m/d ln V is 7.74."]}, "run_times": {"this_property": ["r²SCAN relaxation in a fixed cell, 8 runs (16 atoms, 384 k-points, spin-polarised): from 42 s (1 step) to 3.8 min (4 steps) on 16 vCPUs, summing to 18 min."]}}